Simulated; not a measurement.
{"formula": "FeRh6Al5", "space_group": "Cmmm", "property": "electric field gradients and quadrupole couplings", "method": {"name": "r²SCAN", "program": "dft", "known_error": "In our tests on 74 crystals, none a known magnet or with a U, 83 quadrupole couplings lay typically 10% from the measured ones, but small ones can be far off, and in four salts with nearly degenerate d orbitals Fe's Mössbauer splittings were mostly 1.6 to 3 times too large."}, "notes": ["The gradients are for atoms at rest. Vzz is the tensor's principal value of largest size. A coupling is the size of eQVzz/h, for the isotope's tabulated quadrupole moment Q (Stone, IAEA, INDC(NDS)-0833, 2021). A site's number counts its element's sites in the structure's order.", "The gradients are those of the magnetic state, whose order, uneven filling of the orbitals or slight distortion can give a site a gradient or an asymmetry that the structure's symmetry forbids. Where it makes a site's atoms differ, the largest is given. An NQR line leaves out the hyperfine field of that order, which would split it.", "The remaining notes are on the crystal's structure and ground state.", "r²SCAN puts the magnetic metals Cr, Fe and Co too low in energy beside many of their compounds, so one that has been made can seem unstable, most of all where that element is among its competing phases.", "r²SCAN can give a metal moments that are too large, or that the real one lacks, and can choose the wrong order."], "caution": "Some of these results are doubtful; see the notes after them.", "structure": {"cell": {"a": 4.216, "b": 12.657, "c": 5.953}, "sites": [["Fe", "2a", 0, 0, 0], ["Rh", "4l", 0, 0.5, 0.251], ["Rh", "8n", 0, 0.1673, 0.2508], ["Al", "2d", 0, 0, 0.5], ["Al", "4i", 0, 0.3342, 0], ["Al", "4j", 0, 0.3333, 0.5]], "relaxed_in": "r²SCAN", "starting_structure": "a guess, made by putting other elements into another crystal's structure, and relaxing or resizing it with learned potentials"}, "values": {"sites": {"Fe": {"Vzz_1e21_V_per_m2": 0.56, "asymmetry": 0.01}, "Rh1": {"Vzz_1e21_V_per_m2": 0.66, "asymmetry": 0.26}, "Rh2": {"Vzz_1e21_V_per_m2": -0.59, "asymmetry": 0.89}, "Al1": {"Vzz_1e21_V_per_m2": -0.44, "asymmetry": 0.96, "Vzz_axis": "along c", "isotope": "27Al", "quadrupole_coupling_size_MHz": 1.56, "highest_NQR_line_MHz": 0.415}, "Al2": {"Vzz_1e21_V_per_m2": 0.22, "asymmetry": 0.11, "Vzz_axis": "along c", "isotope": "27Al", "quadrupole_coupling_size_MHz": 0.771, "highest_NQR_line_MHz": 0.231}, "Al3": {"Vzz_1e21_V_per_m2": 0.08, "asymmetry": 0.14, "Vzz_axis": "along a", "isotope": "27Al", "quadrupole_coupling_size_MHz": 0.282, "highest_NQR_line_MHz": 0.084}}}, "ground_state": {"method": "r²SCAN", "program": "dft", "energy_above_hull_meV_per_atom": 5, "magnetic_order": "antiferromagnetic"}, "notes_on_the_results": {"notes": ["By Löwdin's projections, Al1's p orbital along the axis of Vzz holds 0.84 electrons, and the two across it 0.72 each on average; Al2's p orbital along the axis of Vzz holds 0.71 electrons, and the two across it 0.77 each on average; Al3's p orbital along the axis of Vzz holds 0.72 electrons, and the two across it 0.73 each on average. These counts move charge from anions to cations, so they compare only between sites with like neighbours, and to about 0.03 electron. In our tests an imbalance of under 0.2 electron followed the gradient poorly.", "At Fe, Rh1 and Rh2, a coarser mesh of k-points may change the gradient by up to a quarter, or by 0.04 × 10²¹ V/m² where it is small.", "Where the asymmetry is near 1, Vzz's sign and axis say little."]}, "run_times": {"this_property": ["r²SCAN single point with electric field gradients, 2 runs (24 atoms, spin-polarised): 83 s (270 k-points) and 96 s (616 k-points) on 16 vCPUs.", "r²SCAN single point (24 atoms, 270 k-points, spin-polarised): 76 s on 16 vCPUs (AMD EPYC).", "Together these used 68 vCPU-minutes."]}}